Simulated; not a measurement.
{"formula": "YRh3Si2", "space_group": "Imma", "property": "surface energy and work function", "of": {"face": "(1 1 0)", "terminations": ["Si, with Rh at 0.45 Å beneath it as cut", "Rh, with Y at 0.20 Å beneath it as cut"]}, "method": {"name": "r²SCAN on a slab", "program": "dft", "known_error": "In our r²SCAN tests, work functions were 0.2 eV too low on average and up to 0.7 (37 faces of 16 crystals), and five elements' mean surface energies within 21% of measurement; compounds' are untested."}, "notes": ["The surface stress is rough: in our test on one face of a metal, it went from 0.8 to 1.9 N/m with the mesh and the thickness.", "The slab's two sides differ, so its energy and stress are their means, and any pair of numbers is in the order of the terminations.", "The slab is bare and stoichiometric. A learned potential (PET-OMat) chose its cut and starting positions, from which r²SCAN relaxed it, with its middle held. A reconstruction may have been missed, and no other thickness was tried."], "caution": "The crystal's structure or ground state is in some doubt; see the notes after the results.", "structure": {"cell": {"a": 7.133, "b": 9.571, "c": 5.522}, "sites": [["Y", "4e", 0, 0.25, 0.7081], ["Rh", "4c", 0.25, 0.25, 0.25], ["Rh", "8f", 0.2848, 0, 0], ["Si", "8h", 0, 0.078, 0.1954]], "relaxed_in": "r²SCAN", "starting_structure": "a calculated one from the Materials Project", "slab": {"atoms": 24, "thickness_A": 11.4, "surface_cell": {"a": 5.52, "b": 6.58, "gamma": 65.2}}}, "values": {"mean_surface_energy_J_per_m2": 2.19, "work_function_eV": [4.83, 3.63], "mean_tensile_surface_stress_averaged_over_directions_N_per_m": 1.3, "outer_atoms_move_out_from_slab_middle_A": [{"Si": -0.07}, {"Rh": -0.31}]}, "ground_state": {"method": "r²SCAN", "program": "dft", "energy_above_hull_meV_per_atom": 0, "magnetic_order": "none"}, "notes_on_the_results": {"notes": ["The cut breaks 18.2 Rh–Si (2.40 to 2.45 Å), 18.2 Y–Rh (3.07 to 3.53 Å), 9.1 Rh–Rh (2.77 to 3.07 Å), 9.1 Y–Si (3.15 to 3.28 Å) and 3.0 Y–Y (3.60 Å) bonds per nm², for the two new faces together.", "Another cut of this face gives 2.17 J/m², as the mean of its two sides.", "Another cut of this face gives 2.14 J/m².", "The remaining notes are on the crystal's structure and ground state.", "Learned potentials relaxed some other structures of this formula and put them higher, and DFT didn't calculate them, so one may still be lower."]}, "run_times": {"this_property": ["The learned potential PET-OMat, first guess at the structure, which DFT may not use (12 atoms): 9 s on 4 vCPUs (Intel Xeon).", "The learned potential PET-OMat, screening and relaxations of candidate slabs, 3 runs (at most 112 atoms): from 58 s (1 face) to 3.8 min (12 faces) on 16 vCPUs (Intel Xeon), summing to 5.7 min.", "r²SCAN relaxation in a fixed cell, 6 runs (cell with vacuum): from 54 s (36 atoms, 42 k-points, 5 steps) to 2.4 min (48 atoms, 28 k-points, 5 steps) on 16 vCPUs (AMD EPYC), summing to 8.6 min.", "r²SCAN single point, 12 runs: from 29 s (12 atoms, 1,215 k-points) to 2.6 min (48 atoms, 50 k-points, cell with vacuum) on 16 vCPUs (AMD EPYC), summing to 15 min.", "Together these used 7.8 vCPU-hours.", "These runs were for 6 cuts of its faces together."]}}